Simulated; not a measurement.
{"formula": "Sr2PtO3", "space_group": "Immm", "property": "electric field gradients and quadrupole couplings", "method": {"name": "r²SCAN", "program": "dft", "known_error": "In our tests on 74 crystals, 83 quadrupole couplings of various elements lay typically 10% from the measured ones, and within 25% four times in five, though small ones can be far off."}, "notes": ["The gradients are for atoms at rest. Vzz is the tensor's principal value of largest size. A coupling is the size of eQVzz/h, for the isotope's tabulated quadrupole moment Q (Stone, IAEA, INDC(NDS)-0833, 2021). A site's number counts its element's sites in the structure's order.", "Spin–orbit coupling is left out, which can move the gradients at and beside Pt. In our tests it moved some heavy elements' by next to nothing, and Bi's in Bi₂Se₃ by over half."], "caution": "The crystal's structure or ground state is in some doubt; see the notes after the results.", "values": {"sites": {"Sr": {"Vzz_1e21_V_per_m2": -1.47, "asymmetry": 0.43, "isotope": "87Sr", "quadrupole_coupling_size_MHz": 10.9, "highest_NQR_line_MHz": 1.78}, "Pt": {"Vzz_1e21_V_per_m2": null}, "O1": {"Vzz_1e21_V_per_m2": 16.7, "asymmetry": 0.17, "Vzz_axis": "along b (towards a neighbouring Pt)", "isotope": "17O", "quadrupole_coupling_size_MHz": 10.3, "highest_NQR_line_MHz": 3.08}, "O2": {"Vzz_1e21_V_per_m2": 9.65, "asymmetry": 0.03, "Vzz_axis": "along c (towards a neighbouring Pt)", "isotope": "17O", "quadrupole_coupling_size_MHz": 5.97, "highest_NQR_line_MHz": 1.79}}}, "structure": {"cell": {"a": 3.579, "b": 4.001, "c": 12.78}, "sites": [["Sr", "4i", 0, 0, 0.3532], ["Pt", "2a", 0, 0, 0], ["O", "2d", 0.5, 0, 0.5], ["O", "4i", 0, 0, 0.1611]], "relaxed_in": "r²SCAN", "starting_structure": "a calculated one from the Alexandria database"}, "ground_state": {"method": "r²SCAN", "program": "dft", "energy_above_hull_meV_per_atom": 22, "magnetic_order": "none"}, "notes_on_the_results": {"notes": ["In 10²¹ V/m², Vzz comes out as +8.78 (asymmetry 0.77) at Pt. That isn't given as a value, since it's what is left of large parts that cancel, on which our codes have disagreed.", "By Löwdin's projections, O1's p orbital along the axis of Vzz holds 1.43 electrons, and the two across it 1.79 each on average; O2's p orbital along the axis of Vzz holds 1.50 electrons, and the two across it 1.74 each on average. These counts move charge from anions to cations, so they compare only between sites with like neighbours, and to about 0.03 electron. In our tests such counts followed large changes of a gradient, but not always those of about 10%.", "The remaining notes are on the crystal's structure and ground state.", "In our tests on compounds of Rh, Ir, Pd, Pt or Au with oxygen or a halogen, so narrow a gap in r²SCAN was typically 45 to 65% narrower than HSE06's, which may itself be too wide."]}, "run_times": {"this_property": ["r²SCAN single point with electric field gradients (6 atoms, 405 k-points): 8 s on 4 vCPUs (AMD EPYC).", "r²SCAN single point (6 atoms, 405 k-points): 9 s on 4 vCPUs (AMD EPYC).", "Together these used 68 vCPU-seconds."]}}